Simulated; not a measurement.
{"series": "A film of polar (Pca2₁) Hf₀.₅Zr₀.₅O₂ (001), at the polar bulk's lattice, between Si-ended CoSi₂(001) electrodes", "what_changes": "the film's thickness", "about": "These values are gathered from the members' own records, and the series may have further members that aren't given here. A pair of members is compared in the methods that have both. The methods disagree on it if two put it in opposite orders, each by more than any stated margin, and it's otherwise too close to tell if one is within that margin. Signs are counted likewise. A percentage is null where the mean size is within the margin. Agreement between methods doesn't show that they're right.", "quantities": [{"quantity": "the upward polarisation in the film's middle, as a share of the bulk's at the same strain, after relaxing from the upward state", "methods_and_checks": ["Each is a shorted, periodic stack at 0 K, relaxed in r²SCAN+rVV10 in VASP from one domain, with interfaces that the learned potential PET-MAD proposed. The other methods are single points on that structure. The electrodes are strained onto the film, by amounts and in cells that can differ between members. An alloy is one ordered arrangement. A stack with an electrode of pure Fe, Co or Ni has collinear spin, and any other has no spin, even if it's magnetic. The barriers' changes on switching also miss our mark. Eight are a mean of 0.7 eV (130%) from measured ones, which is worse than guessing no change. SrRuO₃'s screening length on BaTiO₃ is 2.1 and 3.4 times two measured ones. An electrode twice as thick moved two stacks' changes by 0.05 eV (14 and 10%). Faces of nearly the same energy can have very different barriers, and the search can miss a lower one. Between HfO₂, Hf₀.₅Zr₀.₅O₂ and ZrO₂ on one electrode, beyond the usual shift between those films, 30% of the barriers differed by over 0.25 eV (14% of their mean), and the worst by 2.5 eV, which can reverse the change on switching. So such a difference may come from the face that was found, and not from the film or electrode."], "members": [{"member": "4 cation planes", "note": "It has doubts on its thinness.", "r²SCAN+rVV10": 0.99}, {"member": "6 cation planes", "note": "It has doubts on its thinness.", "r²SCAN+rVV10": 1.0}, {"member": "8 cation planes", "r²SCAN+rVV10": 1.01}, {"member": "10 cation planes", "r²SCAN+rVV10": 1.01}, {"member": "12 cation planes", "r²SCAN+rVV10": 1.0}, {"member": "16 cation planes", "r²SCAN+rVV10": 1.0}]}, {"quantity": "the electron barrier at the top electrode, with the polarisation pointing towards it, with HSE06's band edges, in eV", "methods_and_checks": ["Each is a shorted, periodic stack at 0 K, relaxed in r²SCAN+rVV10 in VASP from one domain, with interfaces that the learned potential PET-MAD proposed. The other methods are single points on that structure. The electrodes are strained onto the film, by amounts and in cells that can differ between members. An alloy is one ordered arrangement. A stack with an electrode of pure Fe, Co or Ni has collinear spin, and any other has no spin, even if it's magnetic. A barrier is the distance from the Fermi level to the film's band edge, extrapolated to its outermost cations along the straight line of the electrostatic potential at its middle's atoms, whose slope is the field. In a polar (001) fluorite that line is fitted with a tail from each face, which falls to 31% a plane, so its field is the one that the middle would have without the faces' distortions. The values with HSE06's edges are r²SCAN+rVV10's, moved by HSE06's shift of the edge in the film's bulk, so for one bulk their changes are r²SCAN+rVV10's own. These ideal interfaces miss our marks against measured ones, which are rough, oxidised and full of defects. Our 52 barriers with HSE06's edges are a mean of 0.6 eV (28%) off, counting three that we couldn't calculate as wholly wrong, and their changes between electrodes 0.47 eV (94%), with 71% of signs right. In GaN the Fermi level always came out too near the valence band, by up to 1.2 eV. In our own tests, HSE06 in the whole stack differed from its edges alone by a mean of 0.15 eV, and by up to 0.7 (25%). An electrode twice as thick moved two stacks' barriers by up to 0.07 eV (3%), and Quantum ESPRESSO matched VASP's PBEsol barriers to a mean of 0.01 eV (under 1%). Faces of nearly the same energy can have very different barriers, and the search can miss a lower one. Between HfO₂, Hf₀.₅Zr₀.₅O₂ and ZrO₂ on one electrode, beyond the usual shift between those films, 30% of the barriers differed by over 0.25 eV (14% of their mean), and the worst by 2.5 eV, which can reverse the change on switching. So such a difference may come from the face that was found, and not from the film or electrode."], "members": [{"member": "8 cation planes", "HSE06's edges on r²SCAN+rVV10's line-up": 1.93}, {"member": "10 cation planes", "HSE06's edges on r²SCAN+rVV10's line-up": 1.97}, {"member": "12 cation planes", "HSE06's edges on r²SCAN+rVV10's line-up": 1.96}, {"member": "16 cation planes", "HSE06's edges on r²SCAN+rVV10's line-up": 1.94}]}, {"quantity": "the electron barrier at the top electrode, with the polarisation pointing towards it, in eV", "methods_and_checks": ["Each is a shorted, periodic stack at 0 K, relaxed in r²SCAN+rVV10 in VASP from one domain, with interfaces that the learned potential PET-MAD proposed. The other methods are single points on that structure. The electrodes are strained onto the film, by amounts and in cells that can differ between members. An alloy is one ordered arrangement. A stack with an electrode of pure Fe, Co or Ni has collinear spin, and any other has no spin, even if it's magnetic. A barrier is the distance from the Fermi level to the film's band edge, extrapolated to its outermost cations along the straight line of the electrostatic potential at its middle's atoms, whose slope is the field. In a polar (001) fluorite that line is fitted with a tail from each face, which falls to 31% a plane, so its field is the one that the middle would have without the faces' distortions. These ideal interfaces miss our marks against measured ones, which are rough, oxidised and full of defects. Our 52 barriers with HSE06's edges are a mean of 0.6 eV (28%) off, counting three that we couldn't calculate as wholly wrong, and their changes between electrodes 0.47 eV (94%), with 71% of signs right. In GaN the Fermi level always came out too near the valence band, by up to 1.2 eV. In our own tests, HSE06 in the whole stack differed from its edges alone by a mean of 0.15 eV, and by up to 0.7 (25%). An electrode twice as thick moved two stacks' barriers by up to 0.07 eV (3%), and Quantum ESPRESSO matched VASP's PBEsol barriers to a mean of 0.01 eV (under 1%). Faces of nearly the same energy can have very different barriers, and the search can miss a lower one. Between HfO₂, Hf₀.₅Zr₀.₅O₂ and ZrO₂ on one electrode, beyond the usual shift between those films, 30% of the barriers differed by over 0.25 eV (14% of their mean), and the worst by 2.5 eV, which can reverse the change on switching. So such a difference may come from the face that was found, and not from the film or electrode."], "members": [{"member": "8 cation planes", "r²SCAN+rVV10": 1.51, "PBEsol": 1.28, "LDA": 1.21, "RPBE": 1.35, "TASK": 1.88}, {"member": "10 cation planes", "r²SCAN+rVV10": 1.55, "PBEsol": 1.3, "LDA": 1.25, "RPBE": 1.38, "TASK": 1.92}, {"member": "12 cation planes", "r²SCAN+rVV10": 1.54, "PBEsol": 1.3, "LDA": 1.24, "RPBE": 1.38, "TASK": 1.92}, {"member": "16 cation planes", "r²SCAN+rVV10": 1.52, "PBEsol": 1.28, "LDA": 1.22, "RPBE": 1.36, "TASK": 1.89}], "agreement": {"margin": 0.05, "all methods": {"on_each_member's_sign": {"agree": 4, "disagree": 0}, "on_each_pair's_order": {"agree": 0, "disagree": 0, "too_close_to_tell": 6}}, "PBEsol against r²SCAN+rVV10": {"on_each_member's_sign": {"agree": 4, "disagree": 0}, "on_each_pair's_order": {"agree": 0, "disagree": 0, "too_close_to_tell": 6}, "mean_difference": -0.24, "mean_absolute_difference_as_percent_of_the_mean_size": 15.7, "mean_absolute_difference_in_changes_between_members_as_percent_of_their_mean_size": null}, "LDA against r²SCAN+rVV10": {"on_each_member's_sign": {"agree": 4, "disagree": 0}, "on_each_pair's_order": {"agree": 0, "disagree": 0, "too_close_to_tell": 6}, "mean_difference": -0.3, "mean_absolute_difference_as_percent_of_the_mean_size": 19.6, "mean_absolute_difference_in_changes_between_members_as_percent_of_their_mean_size": null}, "RPBE against r²SCAN+rVV10": {"on_each_member's_sign": {"agree": 4, "disagree": 0}, "on_each_pair's_order": {"agree": 0, "disagree": 0, "too_close_to_tell": 6}, "mean_difference": -0.163, "mean_absolute_difference_as_percent_of_the_mean_size": 10.6, "mean_absolute_difference_in_changes_between_members_as_percent_of_their_mean_size": null}, "TASK against r²SCAN+rVV10": {"on_each_member's_sign": {"agree": 4, "disagree": 0}, "on_each_pair's_order": {"agree": 0, "disagree": 0, "too_close_to_tell": 6}, "mean_difference": 0.372, "mean_absolute_difference_as_percent_of_the_mean_size": 24.3, "mean_absolute_difference_in_changes_between_members_as_percent_of_their_mean_size": null}}}, {"quantity": "the electron barrier at the top electrode, with the polarisation pointing away from it, with HSE06's band edges, in eV", "methods_and_checks": ["Each is a shorted, periodic stack at 0 K, relaxed in r²SCAN+rVV10 in VASP from one domain, with interfaces that the learned potential PET-MAD proposed. The other methods are single points on that structure. The electrodes are strained onto the film, by amounts and in cells that can differ between members. An alloy is one ordered arrangement. A stack with an electrode of pure Fe, Co or Ni has collinear spin, and any other has no spin, even if it's magnetic. A barrier is the distance from the Fermi level to the film's band edge, extrapolated to its outermost cations along the straight line of the electrostatic potential at its middle's atoms, whose slope is the field. In a polar (001) fluorite that line is fitted with a tail from each face, which falls to 31% a plane, so its field is the one that the middle would have without the faces' distortions. The values with HSE06's edges are r²SCAN+rVV10's, moved by HSE06's shift of the edge in the film's bulk, so for one bulk their changes are r²SCAN+rVV10's own. These ideal interfaces miss our marks against measured ones, which are rough, oxidised and full of defects. Our 52 barriers with HSE06's edges are a mean of 0.6 eV (28%) off, counting three that we couldn't calculate as wholly wrong, and their changes between electrodes 0.47 eV (94%), with 71% of signs right. In GaN the Fermi level always came out too near the valence band, by up to 1.2 eV. In our own tests, HSE06 in the whole stack differed from its edges alone by a mean of 0.15 eV, and by up to 0.7 (25%). An electrode twice as thick moved two stacks' barriers by up to 0.07 eV (3%), and Quantum ESPRESSO matched VASP's PBEsol barriers to a mean of 0.01 eV (under 1%). Faces of nearly the same energy can have very different barriers, and the search can miss a lower one. Between HfO₂, Hf₀.₅Zr₀.₅O₂ and ZrO₂ on one electrode, beyond the usual shift between those films, 30% of the barriers differed by over 0.25 eV (14% of their mean), and the worst by 2.5 eV, which can reverse the change on switching. So such a difference may come from the face that was found, and not from the film or electrode."], "members": [{"member": "8 cation planes", "HSE06's edges on r²SCAN+rVV10's line-up": 1.97}, {"member": "10 cation planes", "HSE06's edges on r²SCAN+rVV10's line-up": 1.96}, {"member": "12 cation planes", "HSE06's edges on r²SCAN+rVV10's line-up": 1.95}, {"member": "16 cation planes", "HSE06's edges on r²SCAN+rVV10's line-up": 1.96}]}, {"quantity": "the electron barrier at the top electrode, with the polarisation pointing away from it, in eV", "methods_and_checks": ["Each is a shorted, periodic stack at 0 K, relaxed in r²SCAN+rVV10 in VASP from one domain, with interfaces that the learned potential PET-MAD proposed. The other methods are single points on that structure. The electrodes are strained onto the film, by amounts and in cells that can differ between members. An alloy is one ordered arrangement. A stack with an electrode of pure Fe, Co or Ni has collinear spin, and any other has no spin, even if it's magnetic. A barrier is the distance from the Fermi level to the film's band edge, extrapolated to its outermost cations along the straight line of the electrostatic potential at its middle's atoms, whose slope is the field. In a polar (001) fluorite that line is fitted with a tail from each face, which falls to 31% a plane, so its field is the one that the middle would have without the faces' distortions. These ideal interfaces miss our marks against measured ones, which are rough, oxidised and full of defects. Our 52 barriers with HSE06's edges are a mean of 0.6 eV (28%) off, counting three that we couldn't calculate as wholly wrong, and their changes between electrodes 0.47 eV (94%), with 71% of signs right. In GaN the Fermi level always came out too near the valence band, by up to 1.2 eV. In our own tests, HSE06 in the whole stack differed from its edges alone by a mean of 0.15 eV, and by up to 0.7 (25%). An electrode twice as thick moved two stacks' barriers by up to 0.07 eV (3%), and Quantum ESPRESSO matched VASP's PBEsol barriers to a mean of 0.01 eV (under 1%). Faces of nearly the same energy can have very different barriers, and the search can miss a lower one. Between HfO₂, Hf₀.₅Zr₀.₅O₂ and ZrO₂ on one electrode, beyond the usual shift between those films, 30% of the barriers differed by over 0.25 eV (14% of their mean), and the worst by 2.5 eV, which can reverse the change on switching. So such a difference may come from the face that was found, and not from the film or electrode."], "members": [{"member": "8 cation planes", "r²SCAN+rVV10": 1.55, "PBEsol": 1.3, "LDA": 1.22, "RPBE": 1.37, "TASK": 1.88}, {"member": "10 cation planes", "r²SCAN+rVV10": 1.54, "PBEsol": 1.27, "LDA": 1.21, "RPBE": 1.36, "TASK": 1.87}, {"member": "12 cation planes", "r²SCAN+rVV10": 1.53, "PBEsol": 1.27, "LDA": 1.21, "RPBE": 1.36, "TASK": 1.86}, {"member": "16 cation planes", "r²SCAN+rVV10": 1.54, "PBEsol": 1.28, "LDA": 1.21, "RPBE": 1.36, "TASK": 1.87}], "agreement": {"margin": 0.05, "all methods": {"on_each_member's_sign": {"agree": 4, "disagree": 0}, "on_each_pair's_order": {"agree": 0, "disagree": 0, "too_close_to_tell": 6}}, "PBEsol against r²SCAN+rVV10": {"on_each_member's_sign": {"agree": 4, "disagree": 0}, "on_each_pair's_order": {"agree": 0, "disagree": 0, "too_close_to_tell": 6}, "mean_difference": -0.26, "mean_absolute_difference_as_percent_of_the_mean_size": 16.9, "mean_absolute_difference_in_changes_between_members_as_percent_of_their_mean_size": null}, "LDA against r²SCAN+rVV10": {"on_each_member's_sign": {"agree": 4, "disagree": 0}, "on_each_pair's_order": {"agree": 0, "disagree": 0, "too_close_to_tell": 6}, "mean_difference": -0.328, "mean_absolute_difference_as_percent_of_the_mean_size": 21.3, "mean_absolute_difference_in_changes_between_members_as_percent_of_their_mean_size": null}, "RPBE against r²SCAN+rVV10": {"on_each_member's_sign": {"agree": 4, "disagree": 0}, "on_each_pair's_order": {"agree": 0, "disagree": 0, "too_close_to_tell": 6}, "mean_difference": -0.177, "mean_absolute_difference_as_percent_of_the_mean_size": 11.5, "mean_absolute_difference_in_changes_between_members_as_percent_of_their_mean_size": null}, "TASK against r²SCAN+rVV10": {"on_each_member's_sign": {"agree": 4, "disagree": 0}, "on_each_pair's_order": {"agree": 0, "disagree": 0, "too_close_to_tell": 6}, "mean_difference": 0.33, "mean_absolute_difference_as_percent_of_the_mean_size": 21.4, "mean_absolute_difference_in_changes_between_members_as_percent_of_their_mean_size": null}}}, {"quantity": "the top electrode's electron barrier with the polarisation pointing away from it, less that with it pointing towards it, in eV", "methods_and_checks": ["Each is a shorted, periodic stack at 0 K, relaxed in r²SCAN+rVV10 in VASP from one domain, with interfaces that the learned potential PET-MAD proposed. The other methods are single points on that structure. The electrodes are strained onto the film, by amounts and in cells that can differ between members. An alloy is one ordered arrangement. A stack with an electrode of pure Fe, Co or Ni has collinear spin, and any other has no spin, even if it's magnetic. A barrier is the distance from the Fermi level to the film's band edge, extrapolated to its outermost cations along the straight line of the electrostatic potential at its middle's atoms, whose slope is the field. In a polar (001) fluorite that line is fitted with a tail from each face, which falls to 31% a plane, so its field is the one that the middle would have without the faces' distortions. A cubic electrode on a perovskite starts from one registry in both polarities, and otherwise each polarity has its own lowest interfaces. A change in their bonding can outweigh the imperfect screening, and reverse the sign. The barriers' changes on switching also miss our mark. Eight are a mean of 0.7 eV (130%) from measured ones, which is worse than guessing no change. SrRuO₃'s screening length on BaTiO₃ is 2.1 and 3.4 times two measured ones. An electrode twice as thick moved two stacks' changes by 0.05 eV (14 and 10%). Faces of nearly the same energy can have very different barriers, and the search can miss a lower one. Between HfO₂, Hf₀.₅Zr₀.₅O₂ and ZrO₂ on one electrode, beyond the usual shift between those films, 30% of the barriers differed by over 0.25 eV (14% of their mean), and the worst by 2.5 eV, which can reverse the change on switching. So such a difference may come from the face that was found, and not from the film or electrode."], "members": [{"member": "8 cation planes", "r²SCAN+rVV10": 0.04, "PBEsol": 0.02, "LDA": 0.0, "RPBE": 0.02, "TASK": 0.0}, {"member": "10 cation planes", "r²SCAN+rVV10": -0.01, "PBEsol": -0.03, "LDA": -0.04, "RPBE": -0.02, "TASK": -0.05}, {"member": "12 cation planes", "r²SCAN+rVV10": -0.01, "PBEsol": -0.03, "LDA": -0.04, "RPBE": -0.02, "TASK": -0.05}, {"member": "16 cation planes", "r²SCAN+rVV10": 0.02, "PBEsol": 0.0, "LDA": -0.01, "RPBE": 0.01, "TASK": -0.02}], "agreement": {"margin": 0.05, "all methods": {"on_each_member's_sign": {"agree": 0, "disagree": 0, "too_close_to_tell": 4}, "on_each_pair's_order": {"agree": 0, "disagree": 0, "too_close_to_tell": 6}}, "PBEsol against r²SCAN+rVV10": {"on_each_member's_sign": {"agree": 0, "disagree": 0, "too_close_to_tell": 4}, "on_each_pair's_order": {"agree": 0, "disagree": 0, "too_close_to_tell": 6}, "mean_difference": -0.02, "mean_absolute_difference_as_percent_of_the_mean_size": null, "mean_absolute_difference_in_changes_between_members_as_percent_of_their_mean_size": null}, "LDA against r²SCAN+rVV10": {"on_each_member's_sign": {"agree": 0, "disagree": 0, "too_close_to_tell": 4}, "on_each_pair's_order": {"agree": 0, "disagree": 0, "too_close_to_tell": 6}, "mean_difference": -0.0325, "mean_absolute_difference_as_percent_of_the_mean_size": null, "mean_absolute_difference_in_changes_between_members_as_percent_of_their_mean_size": null}, "RPBE against r²SCAN+rVV10": {"on_each_member's_sign": {"agree": 0, "disagree": 0, "too_close_to_tell": 4}, "on_each_pair's_order": {"agree": 0, "disagree": 0, "too_close_to_tell": 6}, "mean_difference": -0.0125, "mean_absolute_difference_as_percent_of_the_mean_size": null, "mean_absolute_difference_in_changes_between_members_as_percent_of_their_mean_size": null}, "TASK against r²SCAN+rVV10": {"on_each_member's_sign": {"agree": 0, "disagree": 0, "too_close_to_tell": 4}, "on_each_pair's_order": {"agree": 0, "disagree": 0, "too_close_to_tell": 6}, "mean_difference": -0.04, "mean_absolute_difference_as_percent_of_the_mean_size": null, "mean_absolute_difference_in_changes_between_members_as_percent_of_their_mean_size": null}}}, {"quantity": "the top electrode's effective screening length, in Å", "methods_and_checks": ["Each is a shorted, periodic stack at 0 K, relaxed in r²SCAN+rVV10 in VASP from one domain, with interfaces that the learned potential PET-MAD proposed. The other methods are single points on that structure. The electrodes are strained onto the film, by amounts and in cells that can differ between members. An alloy is one ordered arrangement. A stack with an electrode of pure Fe, Co or Ni has collinear spin, and any other has no spin, even if it's magnetic. A barrier is the distance from the Fermi level to the film's band edge, extrapolated to its outermost cations along the straight line of the electrostatic potential at its middle's atoms, whose slope is the field. In a polar (001) fluorite that line is fitted with a tail from each face, which falls to 31% a plane, so its field is the one that the middle would have without the faces' distortions. The effective screening length is ε₀ times the barrier's change on switching, over the displacement field's. A cubic electrode on a perovskite starts from one registry in both polarities, and otherwise each polarity has its own lowest interfaces. A change in their bonding can outweigh the imperfect screening, and reverse the sign. The barriers' changes on switching also miss our mark. Eight are a mean of 0.7 eV (130%) from measured ones, which is worse than guessing no change. SrRuO₃'s screening length on BaTiO₃ is 2.1 and 3.4 times two measured ones. An electrode twice as thick moved two stacks' changes by 0.05 eV (14 and 10%). Faces of nearly the same energy can have very different barriers, and the search can miss a lower one. Between HfO₂, Hf₀.₅Zr₀.₅O₂ and ZrO₂ on one electrode, beyond the usual shift between those films, 30% of the barriers differed by over 0.25 eV (14% of their mean), and the worst by 2.5 eV, which can reverse the change on switching. So such a difference may come from the face that was found, and not from the film or electrode."], "members": [{"member": "8 cation planes", "r²SCAN+rVV10": 0.003}, {"member": "10 cation planes", "r²SCAN+rVV10": -0.001}, {"member": "12 cation planes", "r²SCAN+rVV10": -0.001}, {"member": "16 cation planes", "r²SCAN+rVV10": 0.001}]}, {"quantity": "the field along the polarisation, in MV/cm", "methods_and_checks": ["Each is a shorted, periodic stack at 0 K, relaxed in r²SCAN+rVV10 in VASP from one domain, with interfaces that the learned potential PET-MAD proposed. The other methods are single points on that structure. The electrodes are strained onto the film, by amounts and in cells that can differ between members. An alloy is one ordered arrangement. A stack with an electrode of pure Fe, Co or Ni has collinear spin, and any other has no spin, even if it's magnetic. A barrier is the distance from the Fermi level to the film's band edge, extrapolated to its outermost cations along the straight line of the electrostatic potential at its middle's atoms, whose slope is the field. In a polar (001) fluorite that line is fitted with a tail from each face, which falls to 31% a plane, so its field is the one that the middle would have without the faces' distortions. A cubic electrode on a perovskite starts from one registry in both polarities, and otherwise each polarity has its own lowest interfaces. A change in their bonding can outweigh the imperfect screening, and reverse the sign. The barriers' changes on switching also miss our mark. Eight are a mean of 0.7 eV (130%) from measured ones, which is worse than guessing no change. SrRuO₃'s screening length on BaTiO₃ is 2.1 and 3.4 times two measured ones. An electrode twice as thick moved two stacks' changes by 0.05 eV (14 and 10%). Faces of nearly the same energy can have very different barriers, and the search can miss a lower one. Between HfO₂, Hf₀.₅Zr₀.₅O₂ and ZrO₂ on one electrode, beyond the usual shift between those films, 30% of the barriers differed by over 0.25 eV (14% of their mean), and the worst by 2.5 eV, which can reverse the change on switching. So such a difference may come from the face that was found, and not from the film or electrode."], "members": [{"member": "8 cation planes", "r²SCAN+rVV10": -0.22, "PBEsol": -0.09, "LDA": -0.02, "RPBE": -0.12, "TASK": -0.02}, {"member": "10 cation planes", "r²SCAN+rVV10": 0.04, "PBEsol": 0.14, "LDA": 0.17, "RPBE": 0.09, "TASK": 0.21}, {"member": "12 cation planes", "r²SCAN+rVV10": 0.04, "PBEsol": 0.11, "LDA": 0.14, "RPBE": 0.07, "TASK": 0.2}, {"member": "16 cation planes", "r²SCAN+rVV10": -0.04, "PBEsol": 0.01, "LDA": 0.03, "RPBE": -0.02, "TASK": 0.07}], "agreement": {"margin": 0.3, "all methods": {"on_each_member's_sign": {"agree": 0, "disagree": 0, "too_close_to_tell": 4}, "on_each_pair's_order": {"agree": 0, "disagree": 0, "too_close_to_tell": 6}}, "PBEsol against r²SCAN+rVV10": {"on_each_member's_sign": {"agree": 0, "disagree": 0, "too_close_to_tell": 4}, "on_each_pair's_order": {"agree": 0, "disagree": 0, "too_close_to_tell": 6}, "mean_difference": 0.0875, "mean_absolute_difference_as_percent_of_the_mean_size": null, "mean_absolute_difference_in_changes_between_members_as_percent_of_their_mean_size": null}, "LDA against r²SCAN+rVV10": {"on_each_member's_sign": {"agree": 0, "disagree": 0, "too_close_to_tell": 4}, "on_each_pair's_order": {"agree": 0, "disagree": 0, "too_close_to_tell": 6}, "mean_difference": 0.125, "mean_absolute_difference_as_percent_of_the_mean_size": null, "mean_absolute_difference_in_changes_between_members_as_percent_of_their_mean_size": null}, "RPBE against r²SCAN+rVV10": {"on_each_member's_sign": {"agree": 0, "disagree": 0, "too_close_to_tell": 4}, "on_each_pair's_order": {"agree": 0, "disagree": 0, "too_close_to_tell": 6}, "mean_difference": 0.05, "mean_absolute_difference_as_percent_of_the_mean_size": null, "mean_absolute_difference_in_changes_between_members_as_percent_of_their_mean_size": null}, "TASK against r²SCAN+rVV10": {"on_each_member's_sign": {"agree": 0, "disagree": 0, "too_close_to_tell": 4}, "on_each_pair's_order": {"agree": 0, "disagree": 0, "too_close_to_tell": 6}, "mean_difference": 0.16, "mean_absolute_difference_as_percent_of_the_mean_size": null, "mean_absolute_difference_in_changes_between_members_as_percent_of_their_mean_size": null}}}]}